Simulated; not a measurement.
{"formula": "NaHg2InBr4", "space_group": "P1", "property": "effective masses", "method": {"name": "r²SCAN+rVV10 without spin–orbit coupling or phonons, as the bare bands' conductivity masses, averaged over each edge's carriers at 300 K", "program": "The DFT code and BoltzTraP2 26.3.1", "known_error": "In our tests against HSE06 with spin–orbit coupling, r²SCAN's mean masses were 8% off for the electrons of 12 semiconductors and 13% off for the holes of nine, which were mostly too light."}, "notes": ["A carrier's mass is the harmonic mean over directions.", "The distance to the next band is the least at one k-point, among the states within 0.1 eV of the edge.", "Coordinates of k are in the reciprocal axes of the conventional cell.", "The remaining notes are on the crystal's structure and ground state.", "The gap of a halide in r²SCAN+rVV10 is typically 25 to 35% too narrow, by our tests."], "caution": "The crystal's structure or ground state is in some doubt; see the notes after the results.", "structure": {"cell": {"a": 6.691, "b": 6.82, "c": 6.938, "alpha": 70.87, "beta": 61.37, "gamma": 80.52}, "sites": [["Na", "1a", 0, 0, 0], ["Hg", "1a", -0.0303, 0.2468, 0.3251], ["Hg", "1a", 0.3628, 0.2435, 0.5182], ["In", "1a", 0.6606, 0.6108, 0.8009], ["Br", "1a", 0.0296, 0.7042, 0.759], ["Br", "1a", 0.3262, 0.7287, 0.1183], ["Br", "1a", 0.6494, 0.7375, 0.4227], ["Br", "1a", 0.6235, 0.2191, 0.9269]], "relaxed_in": "r²SCAN+rVV10", "starting_structure": "a calculated one from the Alexandria database"}, "values": {"electron_mass_mₑ": 1.1, "electron_masses_by_direction_mₑ": {"at 11° from [101]": 0.71, "at 11° from [10−1]": 0.86, "at 6° from b": 4.6}, "electron_density_of_states_mass_mₑ": 1.3, "effective_density_of_conduction_states_at_300_K_per_cm3": 3.9e+19, "conduction_bottom_at": "Γ", "distance_to_the_next_conduction_band_eV": 0.79, "hole_mass_mₑ": 1.1, "hole_masses_by_direction_mₑ": {"at 4° from a": 0.48, "at 25° from the normal to the ab plane": 2.0, "at 9° from the normal to the ac plane": 6.5}, "hole_density_of_states_mass_mₑ": 2.5, "effective_density_of_valence_states_at_300_K_per_cm3": 1e+20, "valence_top_at": "near k = (0.01, −0.11, 0.08)", "distance_to_the_next_valence_band_eV": 0.83}, "ground_state": {"method": "r²SCAN+rVV10", "program": "dft", "energy_above_hull_meV_per_atom": 125, "magnetic_order": "none"}, "notes_on_the_results": {"notes": ["The valence band comes within 0.02 eV of its top at Γ too.", "The remaining notes are on the crystal's structure and ground state.", "The crystal's relaxation moved far from the starting structure."]}, "run_times": {"this_property": ["r²SCAN+rVV10 single point with band energies, 5 runs (8 atoms, 48 k-points): from 15 s (bands at 112 k-points) to 44 s (bands at 320 k-points) on 16 vCPUs (Intel Xeon), summing to 2.1 min.", "r²SCAN+rVV10 single point with band energies (8 atoms, 48 k-points, bands at 1 k-point): 15 s on 4 vCPUs (Intel Xeon).", "BoltzTraP2, band interpolation and Boltzmann transport (8 atoms, 2 bands, 639 irreducible k-points): 9 s on 4 vCPUs (AMD EPYC).", "Together these used 35 vCPU-minutes."]}}